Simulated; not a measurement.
{"formula": "NaNd(SO4)2", "space_group": "P-1", "property": "pair of antisites", "of": {"defect": "Na and Nd on each other's sites", "charge": 0}, "method": {"name": "r²SCAN supercell, relaxed in a fixed cell", "program": "our DFT code", "known_error": "It wasn't checked against measurement; in our tests larger cells changed it by up to 0.52 eV, and may change it by more where the two atoms aren't neighbours or leave their sites."}, "notes": ["Two nearby atoms of unlike elements, from among Na and Nd, were exchanged in a supercell of 96 atoms that repeats every 10.6 Å, and all atoms were relaxed in the fixed cell.", "Only the neutral defect was calculated, though in a crystal with a gap a charged one may cost less.", "The remaining notes are on the crystal's structure and ground state.", "Nd is calculated as trivalent, with its 4f electrons held in the core, so their moment and levels are left out. Its PAW file is pslibrary's, regenerated with an added f projector that was set by agreement with VASP.", "The gap in r²SCAN is usually too narrow, but the 4f levels that are left out, above all Pr's and Tb's, can really lie inside a wide gap, and make the real one narrower still."], "values": {"energy_to_exchange_two_nearby_atoms_eV": 1.26}, "structure": {"cell": {"a": 6.313, "b": 6.952, "c": 7.123, "alpha": 99.05, "beta": 96.35, "gamma": 90.7}, "sites": [["Na", "2i", 0.0595, 0.193, 0.2876], ["Nd", "2i", 0.3618, 0.6947, 0.2048], ["S", "2i", 0.1323, 0.3177, 0.7856], ["S", "2i", 0.4361, 0.7873, 0.7144], ["O", "2i", 0.0023, 0.1608, 0.8406], ["O", "2i", 0.0175, 0.5268, 0.2494], ["O", "2i", 0.247, 0.2458, 0.621], ["O", "2i", 0.2856, 0.7927, 0.5404], ["O", "2i", 0.3026, 0.393, 0.9445], ["O", "2i", 0.3115, 0.794, 0.879], ["O", "2i", 0.4108, 0.0446, 0.2535], ["O", "2i", 0.4399, 0.391, 0.3126]], "relaxed_in": "r²SCAN", "starting_structure": "a measured one from the Crystallography Open Database"}, "ground_state": {"method": "r²SCAN", "program": "our DFT code", "energy_above_hull_meV_per_atom": 0, "magnetic_order_without_4f_moments": "none"}, "notes_on_the_results": {"notes": ["The cheapest pair is Na–Nd (3.97 Å), whose exchange takes 1.26 eV.", "The mean distance to the atoms that were nearest to each site goes from 2.50 to 2.45 Å with Nd on Na's site (6 O, which end at 2.36 to 2.55 Å) and from 2.51 to 2.59 Å with Na on Nd's site (9 O, which end at 2.33 to 2.80 Å). The only distance that shortens by 0.4 Å or more, to under 3.6 Å, is Nd–O, from 3.14 to 2.68 Å.", "The crystal's gap in r²SCAN is 6.31 eV, and the swap leaves 2.0 empty states in it, about 5.6 eV above the valence band. Further empty levels lie down to about 0.3 eV under the conduction band, and its filled levels lie up to about 0.1 eV above the valence band.", "A learned potential (PET-OMat) gave DFT its first guesses, and found no other low minimum by pushing the atoms around this pair, leaving aside any in which it goes back. Also relaxed: Na–Nd (4.34 Å), 0.02 eV higher; Na–Nd (4.11 Å), 0.03 eV higher."]}, "run_times": {"this_property": ["The learned potential PET-OMat, relaxations of a supercell with an antisite pair (96 atoms, 3 defect positions): 2.1 min on 16 vCPUs (AMD EPYC).", "Our DFT code, r²SCAN relaxation in a fixed cell, 4 runs (96 atoms, 8 k-points): from 34 s (6 steps) to 51 s (5 steps) on 16 vCPUs (Intel Xeon), summing to 2.9 min.", "Our DFT code, r²SCAN single point, 10 runs: from 12 s (24 atoms, 72 k-points) to 1.8 min (96 atoms, 18 k-points) on 16 vCPUs (Intel Xeon), summing to 12 min.", "Our DFT code, r²SCAN single point (24 atoms, 32 k-points): 16 s on 4 vCPUs (Intel Xeon).", "Together these used 4.4 vCPU-hours.", "Its runs, timed or not, include those on the perfect crystal."]}}